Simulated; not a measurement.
{"formula": "PbFe12O19", "space_group": "P6_3/mmc", "property": "a calculation that gave no result", "of": "relaxed structure and ground state", "method": {"name": "r²SCAN", "program": "VASP 6.6.1", "in_general": "The crystal is relaxed with density functional theory in VASP, a plane-wave PAW code, using r²SCAN, a meta-GGA functional, with spin. DFT starts from a learned potential's guess (PET-MAD or PET-OMat) where that lies near the starting structure, and from the starting structure too where the guess goes far. A few collinear magnetic orders are tried wherever a moment survives, and the relaxation keeps the starting symmetry unless such an order lowers it. All this is at 0 K, for perfectly ordered crystals, without zero-point energy, spin–orbit coupling, a Hubbard U or long-range dispersion forces. VASP gives the energies, forces and stresses, and our own optimiser moves the atoms and the cell, with the stress corrected for the finite cutoff."}, "notes": ["Its times may leave out other runs that it had begun."], "structure": {"relaxed_in": null, "starting_structure": "a calculated one from the Materials Project", "before_relaxation": {"space_group": "P6_3/mmc", "cell": {"a": 5.966, "c": 23.222}, "sites": [["Pb", "2c", "1/3", "2/3", 0.25], ["Fe", "2a", 0, 0, 0], ["Fe", "2b", 0, 0, 0.25], ["Fe", "4f", "1/3", "2/3", 0.5269], ["Fe", "4f", "1/3", "2/3", 0.6909], ["Fe", "12k", 0.1678, 0.3356, 0.1085], ["O", "4e", 0, 0, 0.1522], ["O", "4f", "1/3", "2/3", 0.0562], ["O", "6h", 0.8174, 0.6348, 0.25], ["O", "12k", 0.1518, 0.3036, 0.5505], ["O", "12k", 0.4976, 0.9952, 0.1498]]}}, "notes_on_the_results": {"notes": ["It was stopped before it finished."]}, "run_times": {"this_calculation": ["The learned potential PET-OMat, first guess at the structure, which DFT may not use (64 atoms): 9 s on 4 vCPUs (Intel Xeon).", "VASP, r²SCAN single point (64 atoms, 9 k-points, spin-polarised, light settings): 30 min on 16 vCPUs (AMD EPYC).", "The learned potential PET-OMat, finite-difference Hessian to precondition DFT's relaxation (64 atoms): 13 s on 4 vCPUs (Intel Xeon).", "VASP, r²SCAN relaxation, unfinished (64 atoms, 16 k-points, spin-polarised): 6.0 h on 16 vCPUs (AMD EPYC).", "Together these used 104 vCPU-hours."]}}